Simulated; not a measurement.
{"material": "amorphous SiO₂/largely crystalline HfO₂ with an oxide layer of 75% Ga and 25% Pr", "family": "dipole layers between amorphous silica and largely crystalline hafnia", "design": {"dopant": "Ga", "codopant": "Pr", "share": 25}, "added_cations_1e14_per_cm2": {"Ga": 5.44, "Pr": 1.81}, "method": "Learned potentials made this structure. NEP89 quenched the two films, and PET-MAD relaxed them, and then, with every mass set to 25 u, melted the middle of the stack at 5000 K, held it at 3200 K for 4.5 ps, cooled it to 1400 K in 9 ps and then to 100 K, and relaxed it. r²SCAN in our DFT code at 500 eV (PAW, Γ point, dipole correction) then relaxed it for up to 12 steps, towards 0.12 eV/Å. Atoms tagged 0 stayed where the potentials put them, and those tagged 2 moved as one body. The undoped stacks' and crystalline oxides' values were calculated beforehand in our DFT code, with the same PAW files. A threshold shift is the vacuum step of a blank, which is the same stack with a layer of HfO₂, less this stack's. The learned potential is poor for open 4f shells, so it melted La in place of Pr, and only the DFT relaxation tells the two apart. There Pr is trivalent, with its 4f electrons held in the core, so their levels are left out of the gap.", "check_against_measurements": "This method missed its check: for six elements, differences between mean shifts were 0.32 V off, where 0.25 was allowed and predicting no change gives 0.44. That supports a large change's direction, and not its size. The other quantities are unchecked. No measured shift was compared for Ga. No measured shift was compared for Pr.", "limits": "There is no silicon channel, gate metal or fixed charge, and the layer was put at the interface by hand. The potentials have no explicit long-range electrostatics. PET-MAD's energies favour large dipoles more than r²SCAN's do, so it probably exaggerates differences between layers. The slab's free faces can set its gap. The melt's height is fixed by an assumed volume for each oxide, which the added thickness mostly repeats.", "note": "This is one small glass. Its step scatters from glass to glass by 0.6 to 1.2 V, depending on the layer, so only the mean of many is a prediction. A state's shares are as our DFT code divides it among the atoms, and another division would give other shares.", "caution": "Some of these results are doubtful; see the notes after them.", "zero_of_the_shifts": "The blank only adds HfO₂ to HfO₂, which should shift nothing, yet its vacuum step lies 0.26 ± 0.05 V from that of the stack with no layer, for an unknown cause. So the zero of these shifts is unsure by about that much, and those from the blank were mostly more negative than the measured ones. This layer's mean shift is negative from the blank and positive from the stack with no layer, so the calculation doesn't show which way it moves a threshold.", "threshold_shift_of_all_cells_V": {"mean": -0.034, "standard_error": 0.068, "cells": 127, "mean_from_the_stack_with_no_layer": 0.227}, "r2SCAN": {"vacuum_step_hafnia_less_silica_eV": -1.56, "slab_gap_eV": 4.25, "highest_filled_state_shares": {"O": 0.95, "Si": 0.0, "Hf": 0.04, "Ga": 0.0, "Pr": 0.0}, "lowest_empty_state_shares": {"O": 0.61, "Si": 0.02, "Hf": 0.14, "Ga": 0.19, "Pr": 0.04}, "threshold_shift_V": -0.298, "largest_force_left_eV_per_angstrom": 0.054, "dopants": {"Ga": {"effective_coordination_number": 3.89, "oxygen_bond_angstrom": 1.846, "share_of_its_oxygens_on_Si": 0.33, "share_of_its_oxygens_on_Hf": 0.67}, "Pr": {"effective_coordination_number": 6.07, "oxygen_bond_angstrom": 2.499, "share_of_its_oxygens_on_Si": 0.09, "share_of_its_oxygens_on_Hf": 0.91}}, "Si_O_Si_bridges": 42, "oxygens_on_one_Si": 12, "O_O_bonds": 0}, "structure_from_the_learned_potentials": {"cell_angstrom": [10.5, 10.5, 29.0], "elements": "O O Si O Si O O O O O Si Si O O O O O O O Si O O Si O O O O O Si O O O O Si O Si O Si O O Si O O O Si O O O Si O Si Si Si Si Si O O O O O O O O O Si Si Si Si O Si O Si Hf O O O Hf Hf O O O O O O Hf Hf O O O O O O O O O O O O O O O Hf Hf O O Hf Hf O O Hf Hf O O O Hf O O Hf Hf Hf O Hf O O O O O Hf O O Hf Hf O Hf O O O O Hf Hf O O Hf Hf Ga Ga O O O Ga O O Ga Pr Ga Pr O O O Ga O O O O", "tags": "00010011011110000011101100110101000001010110010010111111110011111000000011221221212122212111122122222211211112222122112211212112221121111212111211111111111111111111", "positions_angstrom": [[3.497, 2.172, 6.348], [4.709, 10.22, 8.675], [0.591, 2.062, 8.71], [7.308, 2.513, 9.306], [2.102, 1.363, 6.358], [1.678, 7.81, 5.25], [0.704, 1.898, 10.312], [4.325, 1.028, 13.254], [9.574, 1.588, 8.366], [8.539, 0.671, 10.685], [7.346, 4.071, 9.665], [9.849, 4.872, 11.13], [6.661, 4.615, 11.036], [1.025, 2.388, 5.692], [9.637, 4.157, 6.441], [4.038, 8.484, 5.902], [7.383, 0.137, 8.317], [5.687, 0.768, 6.508], [4.782, 8.001, 10.941], [7.231, 5.266, 12.42], [10.266, 6.273, 10.466], [10.448, 8.305, 8.983], [4.768, 0.998, 9.693], [8.964, 4.208, 9.936], [1.365, 6.654, 7.63], [8.922, 6.267, 8.061], [8.259, 7.873, 10.232], [2.347, 8.012, 9.887], [2.509, 8.99, 6.008], [9.614, 8.134, 12.649], [2.26, 10.498, 5.482], [3.482, 1.138, 10.649], [4.19, 7.248, 8.278], [8.236, 1.189, 9.185], [9.948, 6.637, 5.715], [6.011, 10.142, 7.649], [7.526, 5.428, 6.021], [3.791, 7.264, 9.855], [5.747, 3.474, 6.422], [5.455, 8.526, 13.69], [4.978, 2.168, 6.962], [7.252, 6.904, 12.413], [0.739, 4.102, 11.535], [4.911, 2.234, 8.605], [9.001, 5.64, 6.569], [7.445, 9.511, 12.284], [5.216, 6.1, 6.382], [1.629, 1.094, 7.906], [0.644, 2.452, 11.835], [0.963, 3.523, 8.069], [4.535, 7.821, 12.58], [9.428, 7.135, 9.354], [7.286, 0.597, 11.724], [3.486, 1.807, 12.132], [8.205, 8.081, 11.838], [3.449, 5.754, 10.289], [8.866, 4.94, 12.433], [9.903, 2.219, 12.773], [6.573, 4.87, 8.475], [2.074, 9.091, 7.56], [0.689, 9.243, 14.628], [5.963, 0.783, 10.806], [10.256, 6.794, 14.92], [1.936, 1.896, 12.626], [9.909, 8.252, 14.28], [6.244, 4.941, 6.868], [4.938, 7.596, 6.91], [1.471, 7.997, 8.556], [6.199, 8.6, 7.182], [1.042, 6.544, 6.031], [1.518, 5.007, 5.748], [0.704, 3.779, 6.467], [9.428, 6.684, 19.488], [4.11, 4.462, 15.726], [6.259, 6.474, 21.935], [9.759, 3.951, 21.745], [9.439, 5.298, 15.931], [8.009, 5.358, 22.227], [8.005, 9.238, 23.681], [9.163, 1.271, 15.575], [6.259, 3.949, 21.743], [4.592, 5.357, 20.13], [2.759, 6.473, 21.937], [6.659, 0.115, 18.003], [4.508, 5.359, 22.227], [1.007, 0.111, 22.213], [8.012, 6.799, 23.747], [8.044, 5.19, 20.126], [9.758, 1.23, 21.927], [3.669, 9.767, 15.421], [7.727, 2.915, 18.484], [5.968, 5.1, 17.777], [4.749, 2.829, 18.916], [4.506, 9.239, 23.685], [4.509, 6.798, 23.75], [2.702, 5.114, 17.787], [6.256, 9.202, 21.732], [4.507, 3.985, 23.696], [9.759, 6.476, 21.925], [4.507, 1.543, 23.742], [9.759, 9.205, 21.73], [6.26, 7.948, 23.318], [6.238, 4.041, 19.467], [9.609, 0.959, 18.131], [2.759, 9.199, 21.731], [6.198, 4.452, 15.627], [2.665, 9.649, 19.618], [0.806, 5.546, 20.072], [8.31, 3.727, 15.283], [1.008, 5.359, 22.226], [9.759, 7.946, 23.312], [1.009, 3.985, 23.698], [1.008, 1.542, 23.744], [9.58, 5.503, 17.918], [2.759, 7.948, 23.318], [2.758, 1.226, 21.926], [2.04, 5.407, 13.651], [4.72, 0.975, 15.144], [9.759, 2.692, 23.325], [6.258, 2.692, 23.323], [0.963, 0.118, 20.104], [3.192, 5.05, 12.096], [8.007, 3.985, 23.7], [5.296, 8.196, 17.719], [2.757, 3.949, 21.742], [4.542, 10.199, 20.013], [4.562, 6.215, 12.82], [4.507, 0.11, 22.211], [1.004, 6.798, 23.747], [6.258, 1.226, 21.929], [7.666, 1.428, 17.015], [2.767, 5.908, 19.558], [8.008, 1.543, 23.746], [3.373, 3.183, 17.579], [2.487, 9.937, 17.68], [0.702, 4.361, 15.941], [10.231, 8.379, 18.971], [1.007, 9.238, 23.684], [2.339, 5.441, 15.541], [8.008, 0.112, 22.212], [7.413, 6.167, 16.035], [7.546, 7.639, 18.959], [6.387, 9.365, 19.429], [2.758, 2.692, 23.321], [9.766, 10.079, 19.432], [3.659, 8.629, 16.97], [2.725, 7.418, 15.875], [6.516, 0.135, 15.396], [6.008, 2.49, 16.12], [6.588, 6.842, 17.569], [3.006, 8.333, 12.826], [3.166, 1.866, 16.095], [2.444, 8.698, 14.463], [10.012, 3.247, 19.287], [8.667, 2.242, 14.088], [0.913, 0.927, 16.491], [1.575, 2.553, 18.2], [8.545, 8.786, 14.942], [2.899, 7.763, 19.095], [6.958, 9.284, 14.289], [4.029, 3.311, 12.033], [8.062, 10.274, 20.145], [7.314, 1.52, 13.026], [6.484, 4.657, 13.684]]}, "structure_after_r2SCAN": {"cell_angstrom": [10.5, 10.5, 29.0], "elements": "O O Si O Si O O O O O Si Si O O O O O O O Si O O Si O O O O O Si O O O O Si O Si O Si O O Si O O O Si O O O Si O Si Si Si Si Si O O O O O O O O O Si Si Si Si O Si O Si Hf O O O Hf Hf O O O O O O Hf Hf O O O O O O O O O O O O O O O Hf Hf O O Hf Hf O O Hf Hf O O O Hf O O Hf Hf Hf O Hf O O O O O Hf O O Hf Hf O Hf O O O O Hf Hf O O Hf Hf Ga Ga O O O Ga O O Ga Pr Ga Pr O O O Ga O O O O", "tags": "00010011011110000011101100110101000001010110010010111111110011111000000011221221212122212111122122222211211112222122112211212112221121111212111211111111111111111111", "positions_angstrom": [[3.497, 2.172, 6.348], [4.709, 10.22, 8.675], [0.591, 2.062, 8.71], [7.288, 2.489, 9.3], [2.102, 1.363, 6.358], [1.678, 7.81, 5.25], [0.669, 1.864, 10.306], [4.158, 0.834, 13.203], [9.574, 1.588, 8.366], [8.489, 0.618, 10.678], [7.311, 4.043, 9.652], [9.774, 4.853, 11.138], [6.578, 4.538, 11.004], [1.025, 2.388, 5.692], [9.637, 4.157, 6.441], [4.038, 8.484, 5.902], [7.383, 0.137, 8.317], [5.687, 0.768, 6.508], [4.743, 7.884, 10.916], [7.118, 5.171, 12.399], [10.222, 6.252, 10.484], [10.448, 8.305, 8.983], [4.721, 0.994, 9.677], [8.918, 4.199, 9.926], [1.365, 6.654, 7.63], [8.922, 6.267, 8.061], [8.206, 7.819, 10.186], [2.332, 7.966, 9.888], [2.509, 8.99, 6.008], [9.487, 7.972, 12.629], [2.26, 10.498, 5.482], [3.409, 1.107, 10.598], [4.19, 7.248, 8.278], [8.236, 1.189, 9.185], [9.948, 6.637, 5.715], [6.011, 10.142, 7.649], [7.526, 5.428, 6.021], [3.75, 7.179, 9.827], [5.747, 3.474, 6.422], [5.29, 8.414, 13.613], [4.978, 2.168, 6.962], [7.124, 6.812, 12.363], [0.64, 4.043, 11.52], [4.911, 2.234, 8.605], [9.001, 5.64, 6.569], [7.347, 9.399, 12.219], [5.216, 6.1, 6.382], [1.629, 1.094, 7.906], [0.543, 2.4, 11.83], [0.963, 3.523, 8.069], [4.398, 7.679, 12.518], [9.428, 7.127, 9.348], [7.212, 0.493, 11.68], [3.392, 1.72, 12.107], [8.098, 7.97, 11.788], [3.38, 5.664, 10.22], [8.764, 4.886, 12.427], [9.805, 2.14, 12.77], [6.573, 4.87, 8.475], [2.074, 9.091, 7.56], [0.515, 8.994, 14.613], [5.895, 0.737, 10.786], [10.001, 6.559, 14.906], [1.848, 1.86, 12.604], [9.727, 8.016, 14.263], [6.244, 4.941, 6.868], [4.938, 7.596, 6.91], [1.471, 7.997, 8.556], [6.199, 8.6, 7.182], [1.042, 6.544, 6.031], [1.518, 5.007, 5.748], [0.704, 3.779, 6.467], [8.947, 6.172, 19.41], [3.764, 4.082, 15.547], [5.734, 5.88, 21.796], [9.234, 3.358, 21.606], [9.118, 5.016, 15.84], [7.484, 4.765, 22.088], [7.48, 8.644, 23.542], [8.906, 1.004, 15.506], [5.734, 3.356, 21.604], [4.07, 4.801, 19.989], [2.234, 5.88, 21.798], [6.176, -0.301, 17.885], [3.984, 4.766, 22.088], [0.482, -0.482, 22.074], [7.487, 6.205, 23.608], [7.547, 4.655, 19.988], [9.233, 0.637, 21.788], [3.476, 9.399, 15.373], [7.272, 2.428, 18.393], [5.575, 4.659, 17.641], [4.283, 2.344, 18.707], [3.981, 8.645, 23.546], [3.984, 6.205, 23.611], [2.279, 4.71, 17.616], [5.731, 8.608, 21.592], [3.982, 3.391, 23.557], [9.234, 5.883, 21.786], [3.982, 0.95, 23.603], [9.234, 8.611, 21.59], [5.735, 7.355, 23.178], [5.754, 3.539, 19.311], [9.148, 0.433, 18.015], [2.234, 8.606, 21.592], [5.864, 4.116, 15.506], [2.159, 9.131, 19.497], [0.313, 4.975, 19.945], [8.007, 3.454, 15.231], [0.483, 4.766, 22.087], [9.234, 7.353, 23.173], [0.484, 3.392, 23.559], [0.483, 0.949, 23.605], [9.163, 4.992, 17.833], [2.234, 7.354, 23.179], [2.233, 0.632, 21.786], [1.876, 5.316, 13.502], [4.444, 0.646, 15.093], [9.234, 2.099, 23.186], [5.733, 2.098, 23.184], [0.448, -0.426, 19.97], [3.086, 4.924, 12.009], [7.482, 3.391, 23.56], [4.874, 7.738, 17.691], [2.232, 3.356, 21.603], [4.032, 9.687, 19.89], [4.436, 6.078, 12.771], [3.982, -0.484, 22.072], [0.479, 6.204, 23.608], [5.733, 0.633, 21.79], [7.304, 0.963, 16.907], [2.263, 5.404, 19.426], [7.483, 0.949, 23.606], [2.9, 2.767, 17.416], [2.047, 9.462, 17.562], [0.352, 4.057, 15.697], [9.766, 7.838, 18.829], [0.482, 8.644, 23.545], [2.02, 5.112, 15.396], [7.483, -0.481, 22.073], [7.063, 5.852, 15.977], [7.102, 7.168, 18.918], [5.883, 8.915, 19.286], [2.233, 2.098, 23.182], [9.268, 9.536, 19.282], [3.316, 8.258, 16.876], [2.442, 7.071, 15.747], [6.295, -0.142, 15.326], [5.691, 2.156, 15.994], [6.189, 6.408, 17.503], [2.85, 8.156, 12.718], [2.774, 1.448, 15.948], [2.246, 8.378, 14.363], [9.503, 2.786, 19.166], [8.526, 2.06, 14.058], [0.53, 0.476, 16.408], [1.103, 2.153, 18.051], [8.377, 8.594, 14.915], [2.404, 7.255, 19.009], [6.822, 9.078, 14.195], [3.986, 3.206, 12.05], [7.579, 9.749, 20.009], [7.194, 1.377, 12.997], [6.335, 4.528, 13.618]]}, "notes_on_the_results": {"known_limit": "Where our DFT code holds a lanthanide's 4f shell in the core, it uses pslibrary's PAW files with an added f projector. That projector was set by agreement with VASP, so a repeat in VASP isn't wholly independent. "}, "run_times": ["melt and quench of 2 cells with the learned potential PET-MAD, 64 runs (164 atoms): 2,189 to 5,315 s each on 4 vCPUs (AMD EPYC, Intel Xeon).", "r²SCAN relaxation in our DFT code, 127 runs (164 atoms): 112 to 1,288 s each on 16 vCPUs (AMD EPYC, Intel Xeon).", "HSE06 single point in our DFT code, 4 runs (164 atoms): 423 to 804 s each on 16 vCPUs (AMD EPYC, Intel Xeon).", "r²SCAN relaxation in our DFT code (164 atoms): 599 s on 16 vCPUs (AMD EPYC)."]}